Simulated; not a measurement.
{"formula": "Er2Si2O7", "space_group": "C2/m", "property": "surface energy and band edges", "of": {"face": "(1 1 1)", "termination": "O, with ErO at 1.31 Å beneath it as cut"}, "method": {"name": "r²SCAN on a slab", "program": "our DFT code"}, "notes": ["The cut isn't flat, but goes round some atoms.", "The cut breaks 13.9 Er–O (2.22 Å) bonds per nm², for the two new faces together.", "The slab is bare and stoichiometric. A learned potential (PET-OMat) chose its cut and starting positions, from which r²SCAN relaxed it, with its middle held.", "The remaining notes are on the crystal's structure and ground state.", "Er is calculated as trivalent, with its 4f electrons held in the core, so their moment and levels are left out. Its PAW file is pslibrary's, regenerated with an added f projector that was set by agreement with VASP.", "The gap in r²SCAN is usually too narrow, but the 4f levels that are left out, above all Pr's and Tb's, can really lie inside a wide gap, and make the real one narrower still."], "caution": "Some of these results are doubtful; see the notes after them.", "values": {"surface_energy_J_per_m2": null, "ionisation_energy_eV": null, "electron_affinity_eV": null}, "structure": {"cell": {"a": 6.809, "b": 8.89, "c": 4.724, "beta": 101.92}, "sites": [["Er", "4g", 0, 0.3069, 0], ["Si", "4i", 0.2195, 0, 0.4122], ["O", "2c", 0, 0, 0.5], ["O", "4i", 0.3826, 0, 0.7155], ["O", "8j", 0.2366, 0.1505, 0.2209]], "relaxed_in": "r²SCAN", "starting_structure": "a calculated one from the Materials Project", "slab": {"atoms": 66, "thickness_A": 19.4, "surface_cell": {"a": 5.6, "b": 7.77, "gamma": 83.6}}}, "ground_state": {"method": "r²SCAN", "program": "our DFT code", "energy_above_hull_meV_per_atom": 0, "magnetic_order_without_4f_moments": "none"}, "notes_on_the_results": {"notes": ["More than 3.5 Å below the face, neighbouring atoms move 0.5 Å against each other as the slab relaxes, so it may no longer be a piece of this crystal. So its figures are unreliable, and none is given as a value."], "on_the_method": {"known_error": "None applies, since it gives no value."}}, "run_times": {"this_property": ["The learned potential PET-OMat, first guess at the structure, which DFT may not use (11 atoms): 13 s on 4 vCPUs (Intel Xeon).", "The learned potential PET-OMat, screening and relaxations of candidate slabs, 3 runs (at most 128 atoms): from 70 s (1 face) to 10 min (14 faces) on 16 vCPUs (AMD EPYC), summing to 14 min.", "Our DFT code, r²SCAN relaxation in a fixed cell (22 atoms, 12 k-points, cell with vacuum, 6 steps): 12 s on 4 vCPUs (AMD EPYC 9R45).", "Our DFT code, r²SCAN relaxation in a fixed cell, 2 runs (cell with vacuum, 7 steps): 11 s (33 atoms, 12 k-points) and 79 s (44 atoms, 9 k-points) on 16 vCPUs (AMD EPYC).", "Our DFT code, r²SCAN single point, 4 runs: from 13 s (11 atoms, 96 k-points) to 59 s (44 atoms, 12 k-points, cell with vacuum) on 4 vCPUs (Intel Xeon), summing to 1.9 min.", "Our DFT code, r²SCAN single point (33 atoms, 20 k-points, cell with vacuum): 8 s on 16 vCPUs (AMD EPYC).", "Our DFT code, r²SCAN single point with band energies, 4 runs (cell with vacuum): from 34 s (33 atoms, 20 k-points, bands at 38 k-points) to 69 s (66 atoms, 12 k-points, bands at 29 k-points) on 16 vCPUs (AMD EPYC), summing to 3.1 min.", "Our DFT code, r²SCAN single point with band energies (11 atoms, 36 k-points, bands at 1 k-point): 7 s on 4 vCPUs (AMD EPYC).", "Our DFT code, HSE06 single point with band energies (11 atoms, 36 k-points, bands at 1 k-point): 19 s on 16 vCPUs (AMD EPYC).", "Our DFT code, r²SCAN single point, 4 runs: from 8 s (11 atoms, 90 k-points) to 26 s (33 atoms, 15 k-points, cell with vacuum) on 4 vCPUs (AMD EPYC), summing to 62 s.", "Our DFT code, r²SCAN single point, 5 runs (cell with vacuum): from 11 s (44 atoms, 6 k-points) to 23 s (66 atoms, 12 k-points) on 16 vCPUs (AMD EPYC), summing to 86 s.", "Our DFT code, HSE06 single point, 3 runs (cell with vacuum): from 83 s (22 atoms, 9 k-points) to 12 min (44 atoms, 6 k-points) on 16 vCPUs (AMD EPYC), summing to 16 min.", "Our DFT code, r²SCAN relaxation in a fixed cell, 5 runs (cell with vacuum): from 16 s (33 atoms, 12 k-points, 6 steps) to 37 s (66 atoms, 9 k-points, 7 steps) on 16 vCPUs (AMD EPYC), summing to 2.2 min.", "Our DFT code, r²SCAN single point with band energies (11 atoms, 54 k-points, bands at 1 k-point): 5 s on 4 vCPUs (AMD EPYC 9R45).", "Together these used 10 vCPU-hours.", "These runs were for 4 cuts of its faces together."]}}